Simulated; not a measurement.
{"formula": "YAu3Zn9", "space_group": "C2/m", "property": "Mössbauer parameters", "of": {"nucleus": "197Au"}, "method": {"name": "r²SCAN", "program": "dft", "known_error": "Those of linear gold(I) were 11 to 38% too small, and those of square-planar gold(III) up to 1.9 mm/s off, most of all where the measured one is near zero."}, "notes": ["Spin–orbit coupling is left out, which can move the gradients at and beside Au. In our tests it moved some heavy elements' by next to nothing, and Bi's in Bi₂Se₃ by over half.", "The line was fitted to shifts from −1.47 to +2.45 mm/s, so one outside that range may be further off."], "caution": "Some of these results are doubtful; see the notes after them.", "structure": {"cell": {"a": 5.419, "b": 12.537, "c": 6.789, "beta": 112.95}, "sites": [["Y", "2a", 0, 0, 0], ["Au", "2c", 0, 0, 0.5], ["Au", "4e", 0.25, 0.25, 0], ["Zn", "2d", 0, 0.5, 0.5], ["Zn", "8j", 0.0992, 0.395, 0.2157], ["Zn", "8j", 0.1881, 0.1769, 0.3593]], "relaxed_in": "r²SCAN", "starting_structure": "a calculated one from the Alexandria database"}, "values": {"sites": {"Au1": {"isomer_shift_mm_per_s": null, "quadrupole_splitting_mm_per_s": -1.02, "Vzz_1e21_V_per_m2": -9.62, "asymmetry": 0.01, "Vzz_axis": "at 46° to its shortest bond (to Zn)"}, "Au2": {"isomer_shift_mm_per_s": null, "quadrupole_splitting_mm_per_s": 1.42, "Vzz_1e21_V_per_m2": 13.0, "asymmetry": 0.42, "Vzz_axis": "at 64° to its shortest bond (to Zn)"}}}, "ground_state": {"method": "r²SCAN", "program": "dft", "energy_above_hull_meV_per_atom": 61, "magnetic_order": "none"}, "notes_on_the_results": {"notes": ["The parameters are for atoms at rest. Velocities are for the γ ray of 77.3 keV. The splitting has the sign of eQVzz, for the ground level's tabulated quadrupole moment Q of +547 mb (Stone, IAEA, INDC(NDS)-0833, 2021). A site's number counts its element's sites in the structure's order.", "At Au1 the isomer shift comes out as +2.89 mm/s.", "At Au1, a coarser mesh of k-points changes the quadrupole splitting by 0.06 mm/s.", "At Au2 the isomer shift comes out as +2.13 mm/s.", "By Löwdin's projections in the DFT code, Au1's d orbitals hold 9.74 electrons, and dxy + dx²−y² − (dxz + dyz)/2 − dz² is +0.01, with z along the axis of Vzz; Au2's d orbitals hold 9.74 electrons, and dxy + dx²−y² − (dxz + dyz)/2 − dz² is −0.03, with z along the axis of Vzz. These counts move charge from anions to cations, so they compare only between sites with like neighbours, and to about 0.03 electron. A positive imbalance makes Vzz more positive, but uneven p orbitals, which aren't counted, often outweigh it.", "The isomer shift is against a source in Pt, from the density at the nucleus by a straight line that is fitted to the measured shifts of 12 sites. It misses those by nearly a fifth of their range, so the shift isn't given as a value."]}, "run_times": {"this_property": ["r²SCAN single point with electric field gradients (13 atoms, 900 k-points): 59 s on 16 vCPUs (Intel Xeon).", "r²SCAN single point with electric field gradients on a coarser k-mesh as a check (13 atoms, 432 k-points): 79 s on 4 vCPUs (Intel Xeon).", "r²SCAN single point (13 atoms, 432 k-points): 36 s on 16 vCPUs (Intel Xeon).", "Together these used 31 vCPU-minutes."]}}